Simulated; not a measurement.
{"formula": "SrScPt2", "space_group": "R-3m", "property": "orbital make-up of the electronic states", "method": {"name": "r²SCAN, with Löwdin's projections of the states", "program": "our DFT code", "known_error": "In our tests on 61 crystals, our DFT code and VASP agreed within 0.05 eV on a centre and 1 point on a share nine times in ten, but another choice of orbitals often changes a share by 10 to 60% of itself, and typically moves a centre by 0.1 eV, or by 0.3 for an early metal's d and 0.7 for a metal's p."}, "notes": ["Our DFT code projects the states on free atoms' orbitals, made orthogonal by Löwdin's method, and our own script averages over energy, so counts and shares are approximate.", "A shell's centre is the mean energy of the middle 80% of its filled states, over all its element's atoms, and its marks are the means around their 10% and 90% points. Its count includes its share of the bonds, so a formally empty shell has one too.", "Energies are from the Fermi level, and states are counted down to −12 eV, or −17 for Sc 3d. A shell may have gaps between its marks, so its centre is a mean and needn't be a level. Weight in a distant band can pull a mark far out, and the centre too.", "Densities of states are of both spins, and are converged to about 5%, except beside narrow peaks and in dips. Those at the Fermi level are averaged over about 0.1 eV, so beside a steep edge they take in its tail.", "The rest of the states lies in shells that aren't named, such as most elements' outer s, or in no orbital, as between the atoms. Most metals' empty p shells aren't projected on, so their neighbours' counts and shares take in part of that weight.", "The empty d shell of Sr is projected on for the shares, and not for the counts.", "The d shells of Sr and Sc are wide enough to take in part of the neighbours' states, so their weight in the filled states and at the Fermi level can be too high.", "These states are calculated without spin–orbit coupling, which would split Pt 5d."], "values": {"filled_shells": {"Sc 3d": {"electrons_per_atom": 1.7, "centre_eV": -2.9, "lower_mark_eV": -4.8, "upper_mark_eV": -0.5}, "Pt 5d": {"electrons_per_atom": 9.2, "centre_eV": -3.13, "lower_mark_eV": -4.5, "upper_mark_eV": -1.9}}, "states_at_the_fermi_level_per_eV_per_atom": 0.49, "mean_states_per_eV_per_atom_in_ranges_from_the_fermi_level": {"−1.5 to 0 eV": 0.34, "−0.3 to 0 eV": 0.38, "0 to 0.3 eV": 0.6, "0 to 1.5 eV": 0.74}, "shares_at_the_fermi_level_percent": {"Sc 3d": 35, "Sr 4d": 19, "Pt 5d": 11, "the rest": 35}, "states_at_the_fermi_level_per_eV_per_atom_of_its_element": {"Sr 4d": 0.36, "Sc 3d": 0.67, "Pt 5d": 0.11}}, "structure": {"cell": {"a": 4.505, "c": 16.195}, "sites": [["Sr", "3a", 0, 0, 0], ["Sc", "3b", 0, 0, 0.5], ["Pt", "6c", 0, 0, 0.2093]], "relaxed_in": "r²SCAN", "starting_structure": "a calculated one from the Alexandria database"}, "ground_state": {"method": "r²SCAN", "program": "our DFT code", "energy_above_hull_meV_per_atom": 106, "magnetic_order": "none"}, "notes_on_the_results": {"notes": ["Within 1.5 eV of the Fermi level the density of states, per eV and atom and averaged over about 0.1 eV, is highest (1.11) at −1.45 eV. Within 1.5 eV of the Fermi level it is lowest (0.086) at −1.00 eV."]}, "run_times": {"this_property": ["Our DFT code, r²SCAN single point with density of states, 2 runs (4 atoms, 9×9×9 k-mesh, 17×17×17 k-mesh for the density of states): 54 to 63 s each on 4 vCPUs (Intel Xeon).", "Of these, the runs added for the analysis of the shells (methods run: r²SCAN) used 3.6 vCPU-minutes.", "Of these, the runs added for the analysis of the Fermi level (methods run: r²SCAN) used 4.2 vCPU-minutes.", "A calculation may also rest on runs that weren't added for it."]}}